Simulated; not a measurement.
{"material": "amorphous Sb₈Te₈₂Se₁₀", "family": "selector and phase-change alloys", "design": {"base": "Te", "second": "Sb", "second_percent": 8, "third": "Se", "third_percent": 10, "fourth": null, "fourth_percent": 0}, "nominal_atomic_percent": {"Sb": 8.0, "Se": 10.0, "Te": 82.0}, "method": "A learned potential (a NEP) made 4 melts of about 100 atoms at 1400 K. The DFT code then cooled them on r²SCAN+rVV10's own forces, from 1200 to 300 K at 14 K/ps under 0.3 GPa, at Γ, with large-core PAW datasets, a cutoff of 300 eV, a smearing of 0.15 eV, steps of 10 fs and a loose convergence of the electrons. It then relaxed the atoms and the volume at 0 K, with its usual datasets. The load was chosen to bring six trial glasses near their measured densities when a learned potential cooled them. So fast a quench leaves more disorder than a real glass has, and the composition may really crystallise or unmix. The DFT code calculated the cells in r²SCAN+rVV10 at Γ, without spin. A cell counts as relaxed if no force is over 0.15 eV/Å. A learned potential proposes how the ions follow a strain or a field, and directions in which it slides are pinned. That can leave one cell's modulus a fifth too high. The moduli are Voigt's averages, an upper bound. Neighbours are counted within 0.4 Å of the sum of their covalent radii but not across four-membered rings, and their means are over the atoms. The mean bond length averages each kind of bond's median. The formation energy is from the elements' crystals, in the same build and at the same cutoff but on their own k-meshes, with no correction. The electrons' responses are plain r²SCAN's. ε∞ and the Born charges are by perturbation theory, on a shifted 2×2×2 mesh. The spectrum is the DFT code's, of independent electrons on a 2×2×2 mesh, with the empty bands raised by HSE06's shift. Tauc's line is fitted where α is 100,000 to 400,000 per cm. The index is at 1550 nm, from that spectrum alone. The index leaves out the defects' absorption, below the Tauc gap or under 0.25 eV in r²SCAN. A nearly gapless cell's index can be a fifth from the others'. In plain r²SCAN the mean gap of the cells is 0.61 eV at Γ, but 0.35 eV on the spectrum's mesh, so a gap at Γ can overstate a cell's band gap.", "check_against_measurements": "None of these values has been checked against measurements.", "density_g_per_cm3": {"mean": 5.629, "standard_error": 0.04, "cells": 4}, "youngs_modulus_gpa": null, "refractive_index": {"mean": 4.663, "standard_error": 0.195, "cells": 4}, "static_dielectric_constant": {"mean": 27.103, "standard_error": 0.987, "cells": 2}, "tauc_gap_ev": {"mean": 0.636, "standard_error": 0.076, "cells": 4}, "mean_coordination": {"mean": 2.26, "standard_error": 0.037, "cells": 4}, "mean_bond_length_angstrom": {"mean": 2.791, "standard_error": 0.013, "cells": 4}, "formation_energy_ev_per_atom": {"mean": 0.081, "standard_error": 0.002, "cells": 4}, "reuss_lower_bound_on_youngs_modulus_gpa": null, "neighbours": {"Sb": {"Se": {"number": 0.781, "median_distance_angstrom": 2.622}, "Te": {"number": 2.312, "median_distance_angstrom": 2.857}}, "Se": {"Sb": {"number": 0.625, "median_distance_angstrom": 2.622}, "Se": {"number": 0.05, "median_distance_angstrom": 2.473}, "Te": {"number": 1.325, "median_distance_angstrom": 2.616}}, "Te": {"Sb": {"number": 0.226, "median_distance_angstrom": 2.857}, "Se": {"number": 0.162, "median_distance_angstrom": 2.616}, "Te": {"number": 1.823, "median_distance_angstrom": 2.82}}}, "spectrum": {"note": "Near and below the gap it includes the defect states that so fast a quench leaves. There one cell's transition can dominate, and so coarse a mesh can exaggerate it. Points that those lowest transitions dominate are left out.", "photon_energy_ev": [0.1, 1.1, 1.6, 2.1, 2.6, 3.1, 3.6], "epsilon_2": [0.0, 8.635, 15.806, 19.794, 19.894, 16.992, 13.178]}, "each_cells_hse06_gap_between_levels_at_gamma_ev": [0.593, 0.989, 0.921, 1.087], "hse06_shift_of_the_spectrum_ev": 0.32, "each_cells_refractive_index": [4.875, 5.151, 4.411, 4.29], "notes_on_the_results": {"why_null": "Values of youngs_modulus_gpa and reuss_lower_bound_on_youngs_modulus_gpa that aren't known to be sound are left out.", "remarks": ["Cell 1 gave no response to a field. Its gap in r²SCAN is under 0.25 eV, at Γ or on a 2×2×2 mesh, which is too narrow for a response to a field.", "Cell 2 gave no response to a field. Its gap in r²SCAN is under 0.25 eV, at Γ or on a 2×2×2 mesh, which is too narrow for a response to a field.", "HSE06's highest filled and lowest empty levels at Γ may be a defect's.", "HSE06's shift is how much further apart it puts the six levels on each side of the gap, on average, than r²SCAN does.", "Tauc's line is fitted to the cells' mean r²SCAN spectrum of independent electrons, raised by HSE06's shift, where α is 100,000 to 400,000 cm⁻¹.", "The cells that have a spectrum have a mean density of 5.629 g/cm³.", "These cells' mean spectrum absorbs at the index's wavelength (α is about 50,000 cm⁻¹), so that figure is the real part."]}, "run_times": ["melt and quench on a learned NEP in LAMMPS, and an anneal on PET-MAD-S 1.6, of which only 4 hot melts are used here, 6 runs (100 atoms): 647 to 1,636 s each on 4 vCPUs (AMD EPYC, Intel Xeon).", "r²SCAN+rVV10 dynamics in the DFT code, for one of a quench's four stages, 16 runs (100 atoms): 173 to 319 s each on one H100.", "r²SCAN+rVV10 relaxation, 4 runs (100 atoms): 497 to 742 s each on 8 vCPUs (Intel Xeon).", "r²SCAN optical spectrum and HSE06 levels in the DFT code, 4 runs (100 atoms): 212 to 355 s each on 16 vCPUs (Intel Xeon).", "r²SCAN+rVV10 elastic constants in the DFT code, with the ions' moves proposed by the learned potential PET-MAD-S 1.6, 4 runs (100 atoms): 269 to 547 s each on 16 vCPUs (AMD EPYC).", "r²SCAN response to a field in the DFT code, 2 runs (100 atoms): 29 to 50 s each on one H100.", "r²SCAN+rVV10 force constants in the DFT code, along moves proposed by the learned potential PET-MAD-S 1.6, 2 runs (100 atoms): 164 to 237 s each on 16 vCPUs (AMD EPYC, Intel Xeon)."]}